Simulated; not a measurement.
{"formula": "Np2AsN2", "space_group": "P-3m1", "property": "band gap", "method": {"name": "HSE06, without phonons or spin–orbit coupling", "program": "dft"}, "notes": ["HSE06 exaggerates a metal's splitting of the spins, and can make a half-metal of one that really has no such gap, or no moments.", "The calculation keeps the crystal's symmetry, so it could miss a gap that needs orbitals or charges to order, or atoms to pair.", "The remaining notes are on the crystal's structure and ground state.", "A partly filled 5f shell has several states in r²SCAN, and a calculation can end in one that is up to 0.1 eV per atom above the lowest, with another gap and another ranking of the magnetic orders. In our tests, r²SCAN's volumes for metals with moments on uranium, plutonium or americium ran from 6% too small to 15% too large.", "The ground state's moments on neptunium are the spins alone, without the orbital moments that spin–orbit coupling brings. The real moments on neptunium, and their order, may be quite different, and in many such metals they vanish.", "DFT can miss strong correlation in the 5f bands of neptunium, so the real states at the Fermi level may be quite different.", "r²SCAN can give a metal moments that are too large, or that the real one lacks, and can choose the wrong order."], "caution": "Some of these results are doubtful; see the notes after them.", "structure": {"cell": {"a": 3.849, "c": 6.747}, "sites": [["Np", "2d", "1/3", "2/3", 0.2924], ["As", "1a", 0, 0, 0], ["N", "2d", "1/3", "2/3", 0.623]], "relaxed_in": "r²SCAN", "starting_structure": "a guess, made by putting other elements into another crystal's structure, and relaxing or resizing it with learned potentials"}, "values": {"band_gap_eV": 0.0, "gap_of_one_spin_eV": 1.53}, "ground_state": {"method": "r²SCAN", "program": "dft", "energy_above_hull_meV_per_atom": 0, "band_gap_eV": 0.0, "band_gap_with_spin_orbit_eV": 0.0, "magnetic_order": "ferromagnetic"}, "notes_on_the_results": {"notes": ["It is a half-metal in HSE06: the minority spin has a gap of 1.53 eV, with the Fermi level about 0.3 eV above the gap's lower edge.", "In r²SCAN it is a half-metal too.", "The remaining notes are on the crystal's structure and ground state.", "A distortion to a lower symmetry strains the crystal by up to 0.6%, which is averaged out in the structure that is given."], "on_the_method": {"known_error": "In our tests HSE06 and r²SCAN disagreed on which magnets are half-metals, as on Co₂MnSi and Co₂FeSi, and we have no test of one spin's gap against measurement."}}, "run_times": {"this_property": ["HSE06 single point with band energies, with its SCF unconverged, 2 runs (5 atoms, 192 k-points, bands at 11 k-points, spin-polarised): 35 to 88 s each on 16 vCPUs.", "PBEsol+U single point, 3 runs (5 atoms, 36 k-points, spin-polarised): 12 to 19 s each on 4 vCPUs (Intel Xeon), summing to 44 s.", "PBEsol+U search for the lowest filling of the orbitals (5 atoms, 36 k-points, spin-polarised, light settings): 63 s on 4 vCPUs (Intel Xeon).", "HSE06 single point with band energies, 3 runs (5 atoms, 192 k-points, bands at 11 k-points, spin-polarised): 7.2 to 23 min each on 16 vCPUs (Intel Xeon), summing to 41 min.", "Together these used 12 vCPU-hours."]}}